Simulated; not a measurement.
{"formula": "SnSiSe4", "space_group": "P-42c", "property": "spin–orbit splittings at the band edges", "method": {"name": "r²SCAN with spin–orbit coupling", "program": "dft", "known_error": "In our tests on 11 semiconductors with no atom heavier than tellurium, r²SCAN's split-off energies were typically 5% under the measured ones (in Carrier and Wei, arXiv:cond-mat/0403409), while its gaps are usually too narrow, and its spin splittings have had only one test against measurement (Sakano et al., arXiv:1205.3005)."}, "notes": ["The bands, and so the gap, were made self-consistent with spin–orbit coupling, with no atom moved.", "Coordinates of k are in the reciprocal axes of the conventional cell."], "caution": "The crystal's structure or ground state is in some doubt; see the notes after the results.", "structure": {"cell": {"a": 5.861, "c": 9.689}, "sites": [["Sn", "2e", 0, 0, 0], ["Si", "2b", 0.5, 0, 0.25], ["Se", "8n", 0.2544, 0.2829, 0.6296]], "relaxed_in": "r²SCAN+rVV10", "starting_structure": "a calculated one from the Alexandria database"}, "values": {"r²SCAN_gap_without_the_coupling_eV": 0.72, "r²SCAN_gap_with_the_coupling_eV": 0.71, "valence_top_at": "near k = (0.5, 0.38, 0)", "conduction_bottom_at": "Γ", "valence_spin_splitting_meV": 30, "conduction_spin_splitting_meV": 0, "conduction_spin_splitting_coefficient_α_eV_Å": "under 0.05"}, "ground_state": {"method": "r²SCAN+rVV10", "program": "dft", "energy_above_hull_meV_per_atom": 33, "magnetic_order": "none"}, "notes_on_the_results": {"notes": ["Without the coupling, neither edge is a threefold level that lies clear of the other bands, so no split-off energy is given.", "Spins at the valence edge: the band's two branches lie 30 meV apart. The edge lies 0.134 Å⁻¹ from M, where time reversal makes them meet, and 44 meV higher than the band there. That is more than the splitting, so the edge has been moved by something else, and no linear coefficient describes it. Close to M the band's branches part by 2αk, with α of 0.16 eV Å across [0 0 1] and next to nothing along it, which doesn't count as the edge's.", "Spins at the conduction edge: the band's two branches lie within 1 meV of each other. Near Γ they have no splitting that is linear in k, or one with a coefficient under 0.05 eV Å.", "The remaining notes are on the crystal's structure and ground state.", "At its size, the gap in r²SCAN+rVV10 is typically 20 to 40% too narrow, by our tests, and can be under half the real one."]}, "run_times": {"this_property": ["r²SCAN single point, 2 runs (12 atoms): 15 s (36 k-points) and 28 s (128 k-points) on 4 vCPUs (AMD EPYC).", "r²SCAN single point with band energies (12 atoms, 64 k-points, bands at 63 k-points): 20 s on 16 vCPUs (AMD EPYC).", "r²SCAN single point with band energies (12 atoms, 64 k-points, bands at 11 k-points): 20 s on 4 vCPUs (AMD EPYC).", "r²SCAN+SOC single point with band energies (12 atoms, 75 k-points, with a search for the band edges over many further k-points): 78 s on 16 vCPUs (AMD EPYC).", "Together these used 30 vCPU-minutes."]}}